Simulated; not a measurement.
{"material": "amorphous SiO₂/largely crystalline HfO₂ with an oxide layer of 75% Nb and 25% La", "family": "dipole layers between amorphous silica and largely crystalline hafnia", "design": {"dopant": "Nb", "codopant": "La", "share": 25}, "added_cations_1e14_per_cm2": {"La": 1.81, "Nb": 5.44}, "method": "Learned potentials made this structure. NEP89 quenched the two films, and PET-MAD relaxed them, and then, with every mass set to 25 u, melted the middle of the stack at 5000 K, held it at 3200 K for 4.5 ps, cooled it to 1400 K in 9 ps and then to 100 K, and relaxed it. r²SCAN at 500 eV (PAW, Γ point, dipole correction) then relaxed it for up to 12 steps, towards 0.12 eV/Å. Atoms tagged 0 stayed where the potentials put them, and those tagged 2 moved as one body. The undoped stacks' and crystalline oxides' values were calculated beforehand in the DFT code, with the same PAW files. A threshold shift is the vacuum step of a blank, which is the same stack with a layer of HfO₂, less this stack's.", "check_against_measurements": "This method missed its check: for six elements, differences between mean shifts were 0.32 V off, where 0.25 was allowed and predicting no change gives 0.44. That supports a large change's direction, and not its size. The other quantities are unchecked. No measured shift was compared for Nb.", "limits": "There is no silicon channel, gate metal or fixed charge, and the layer was put at the interface by hand. The potentials have no explicit long-range electrostatics. PET-MAD's energies favour large dipoles more than r²SCAN's do, so it probably exaggerates differences between layers. The slab's free faces can set its gap. The melt's height is fixed by an assumed volume for each oxide, which the added thickness mostly repeats.", "note": "This is one small glass. Its step scatters from glass to glass by 0.6 to 1.2 V, depending on the layer, so only the mean of many is a prediction. A state's shares are as the DFT code divides it among the atoms, and another division would give other shares.", "zero_of_the_shifts": "The blank only adds HfO₂ to HfO₂, which should shift nothing, yet its vacuum step lies 0.26 ± 0.05 V from that of the stack with no layer, for an unknown cause. So the zero of these shifts is unsure by about that much, and those from the blank were mostly more negative than the measured ones. This layer's mean shift is negative from the blank and positive from the stack with no layer, so the calculation doesn't show which way it moves a threshold.", "threshold_shift_of_all_cells_V": {"mean": -0.256, "standard_error": 0.071, "cells": 127, "mean_from_the_stack_with_no_layer": 0.009}, "r2SCAN": {"vacuum_step_hafnia_less_silica_eV": -1.774, "slab_gap_eV": 3.152, "highest_filled_state_shares": {"Si": 0.0, "O": 0.93, "Hf": 0.06, "Nb": 0.0, "La": 0.0}, "lowest_empty_state_shares": {"Si": 0.0, "O": 0.36, "Hf": 0.03, "Nb": 0.6, "La": 0.01}, "threshold_shift_V": 0.402, "largest_force_left_eV_per_angstrom": 0.293, "dopants": {"La": {"effective_coordination_number": 4.11, "oxygen_bond_angstrom": 2.358, "share_of_its_oxygens_on_Si": 0.44, "share_of_its_oxygens_on_Hf": 0.11}, "Nb": {"effective_coordination_number": 4.72, "oxygen_bond_angstrom": 1.92, "share_of_its_oxygens_on_Si": 0.21, "share_of_its_oxygens_on_Hf": 0.54}}, "Si_O_Si_bridges": 43, "oxygens_on_one_Si": 10, "O_O_bonds": 0}, "structure_from_the_learned_potentials": {"cell_angstrom": [10.5, 10.5, 30.0], "elements": "Si Si Si O Si O Si O O O O Si Si Si Si O O Si O Si Si O O Si O Si O O Si O O Si O Si O Si Si O Si Si Si O O O O O O O O Si O O O O Si O O O O O O O O O O O O O O O O O O Hf Hf O O O O O O O O O Hf O O O O O O O O Hf O O O Hf O Hf O O Hf O Hf Hf Hf O O O Hf O O Hf Hf O O Hf O O Hf Hf O O O Hf Hf O O Hf Hf O Hf O O O O Hf Hf O O Hf O O O Nb O O O O O O Nb O La O Nb O O O La O O Nb O Nb O O Nb O", "tags": "10111100011101110101110110100110100001000111000001010100100100000101011121111211211122212221211122121122112222222211222211212111121121211212122111111111111111111111111111", "positions_angstrom": [[3.418, 5.656, 13.193], [4.583, 10.281, 6.298], [4.556, 6.052, 10.647], [6.971, 1.952, 17.27], [1.828, 10.12, 13.845], [8.247, 3.789, 10.267], [7.96, 3.932, 8.684], [3.571, 0.845, 5.541], [2.392, 4.998, 7.803], [1.392, 2.516, 11.57], [5.732, 6.836, 9.849], [10.166, 8.496, 12.308], [2.43, 1.911, 6.057], [2.677, 1.53, 11.492], [5.12, 2.914, 10.63], [2.874, 0.828, 10.036], [4.439, 0.126, 7.901], [1.004, 3.958, 12.18], [9.932, 1.533, 7.557], [9.282, 5.702, 11.67], [8.105, 2.305, 10.964], [4.329, 6.542, 12.177], [4.771, 2.489, 9.079], [0.56, 1.36, 16.077], [6.482, 2.159, 11.071], [3.667, 1.329, 8.703], [3.18, 6.308, 9.857], [2.744, 3.464, 5.629], [8.448, 7.494, 6.855], [2.932, 9.7, 14.912], [1.037, 8.941, 13.069], [3.612, 7.319, 6.586], [2.321, 4.873, 12.31], [7.721, 10.218, 6.117], [0.664, 5.128, 5.937], [2.115, 6.365, 8.634], [6.062, 6.389, 8.324], [8.798, 2.209, 12.374], [2.249, 4.91, 6.178], [8.604, 1.15, 8.41], [9.87, 1.815, 5.953], [5.079, 4.514, 10.7], [8.953, 9.364, 12.87], [8.76, 6.471, 10.342], [9.361, 3.34, 5.616], [0.924, 1.578, 5.488], [7.606, 2.42, 8.226], [9.434, 7.773, 8.133], [8.337, 8.736, 5.815], [9.911, 7.39, 9.602], [4.711, 6.505, 7.464], [4.027, 2.386, 11.706], [7.852, 10.403, 7.73], [2.549, 0.482, 12.683], [9.651, 4.77, 6.359], [9.295, 4.494, 7.932], [0.698, 6.474, 9.335], [6.132, 10.405, 5.772], [3.072, 6.178, 5.529], [8.369, 5.108, 12.888], [4.128, 8.732, 5.999], [7.008, 7.414, 7.549], [8.808, 6.131, 6.025], [6.715, 4.896, 8.314], [2.352, 7.602, 7.595], [3.978, 3.026, 18.695], [8.712, 0.802, 5.374], [3.794, 7.543, 16.584], [2.51, 1.845, 7.685], [8.766, 1.111, 10.018], [10.03, 6.872, 12.594], [10.441, 4.668, 11.215], [8.623, 1.62, 24.553], [0.198, 8.58, 18.799], [3.319, 10.381, 20.432], [1.208, 8.07, 17.038], [8.799, 3.99, 15.748], [8.593, 3.371, 22.599], [6.204, 7.865, 16.798], [6.025, 4.519, 16.239], [0.938, 8.606, 24.626], [9.195, 3.866, 18.764], [0.349, 6.188, 15.233], [9.751, 5.167, 20.949], [4.747, 5.108, 23.083], [8.626, 8.612, 24.562], [8.59, 10.359, 22.607], [9.362, 6.83, 18.693], [5.867, 3.362, 22.786], [3.377, 1.613, 24.565], [8.596, 6.87, 22.597], [4.583, 1.603, 20.918], [0.623, 6.865, 22.797], [0.416, 5.185, 19.287], [2.092, 1.568, 20.763], [7.215, 5.226, 20.904], [3.379, 8.603, 24.553], [7.337, 6.861, 24.179], [4.362, 5.013, 21.025], [10.003, 5.116, 23.084], [1.342, 3.222, 18.945], [6.593, 3.514, 19.168], [7.332, 3.366, 24.179], [3.344, 6.842, 22.605], [8.216, 6.836, 20.574], [0.605, 1.317, 19.451], [10.003, 8.611, 23.096], [3.338, 10.365, 22.608], [3.338, 3.353, 22.599], [3.377, 5.099, 24.559], [10.004, 1.614, 23.091], [0.936, 1.614, 24.621], [0.934, 5.114, 24.617], [7.334, 10.363, 24.187], [3.239, 6.645, 20.525], [4.024, 8.54, 20.875], [0.615, 3.364, 22.8], [2.088, 10.36, 24.196], [6.188, 8.609, 24.611], [0.616, 10.361, 22.813], [8.146, 3.495, 20.572], [3.113, 3.355, 20.51], [6.182, 5.112, 24.608], [6.295, 2.183, 14.333], [8.624, 5.12, 24.55], [5.721, 1.688, 19.185], [7.629, 3.878, 17.462], [9.79, 1.783, 20.908], [1.925, 4.987, 20.615], [2.086, 6.856, 24.19], [2.545, 3.428, 17.213], [9.713, 8.619, 20.802], [4.746, 1.613, 23.089], [7.136, 8.487, 20.519], [6.184, 1.619, 24.612], [9.02, 8.906, 17.193], [4.419, 6.354, 18.856], [4.755, 8.607, 23.086], [8.168, 10.187, 20.527], [5.862, 10.363, 22.802], [9.477, 0.03, 18.934], [2.087, 3.36, 24.188], [5.869, 6.858, 22.788], [1.507, 9.9, 19.648], [10.275, 8.578, 10.653], [5.045, 6.203, 17.201], [7.07, 5.872, 17.972], [4.245, 0.211, 18.662], [4.395, 4.47, 13.776], [0.68, 0.53, 14.651], [7.228, 1.554, 20.606], [1.412, 5.276, 17.444], [1.972, 6.628, 16.147], [7.025, 10.19, 15.817], [8.408, 0.741, 13.922], [0.264, 3.942, 13.637], [5.12, 3.3, 15.043], [6.882, 10.391, 18.726], [8.318, 6.608, 15.409], [1.13, 2.852, 15.936], [4.477, 9.831, 16.452], [1.405, 7.114, 19.568], [2.778, 6.546, 14.352], [9.513, 5.091, 14.48], [3.907, 2.263, 16.013], [8.002, 7.312, 17.007], [1.22, 0.84, 17.451], [3.595, 5.046, 16.45], [8.006, 0.244, 17.241], [9.406, 1.231, 16.256]]}, "structure_after_r2SCAN": {"cell_angstrom": [10.5, 10.5, 30.0], "elements": "Si Si Si O Si O Si O O O O Si Si Si Si O O Si O Si Si O O Si O Si O O Si O O Si O Si O Si Si O Si Si Si O O O O O O O O Si O O O O Si O O O O O O O O O O O O O O O O O O Hf Hf O O O O O O O O O Hf O O O O O O O O Hf O O O Hf O Hf O O Hf O Hf Hf Hf O O O Hf O O Hf Hf O O Hf O O Hf Hf O O O Hf Hf O O Hf Hf O Hf O O O O Hf Hf O O Hf O O O Nb O O O O O O Nb O La O Nb O O O La O O Nb O Nb O O Nb O", "tags": "10111100011101110101110110100110100001000111000001010100100100000101011121111211211122212221211122121122112222222211222211212111121121211212122111111111111111111111111111", "positions_angstrom": [[3.502, 5.48, 13.25], [4.583, 10.281, 6.298], [4.557, 6.031, 10.655], [7.077, 1.363, 17.359], [2.039, 10.011, 13.806], [8.295, 3.758, 10.264], [7.96, 3.932, 8.684], [3.571, 0.845, 5.541], [2.392, 4.998, 7.803], [1.474, 2.405, 11.307], [5.721, 6.841, 9.852], [10.296, 8.578, 12.246], [2.43, 1.911, 6.057], [2.782, 1.457, 11.463], [5.147, 2.914, 10.611], [3.005, 0.705, 10.046], [4.439, 0.126, 7.901], [1.112, 3.746, 12.114], [9.932, 1.533, 7.557], [9.511, 5.75, 11.823], [8.112, 2.281, 10.964], [4.309, 6.444, 12.212], [4.771, 2.489, 9.079], [0.61, 1.003, 16.151], [6.493, 2.138, 11.028], [3.667, 1.329, 8.703], [3.178, 6.273, 9.868], [2.744, 3.464, 5.629], [8.448, 7.494, 6.855], [3.161, 9.425, 14.781], [1.247, 8.985, 12.856], [3.612, 7.319, 6.586], [2.403, 4.642, 12.43], [7.721, 10.218, 6.117], [0.664, 5.128, 5.937], [2.115, 6.365, 8.634], [6.062, 6.389, 8.324], [8.698, 2.153, 12.427], [2.249, 4.91, 6.178], [8.604, 1.15, 8.41], [9.87, 1.815, 5.953], [5.131, 4.513, 10.691], [9.132, 9.444, 12.918], [8.861, 6.426, 10.475], [9.361, 3.34, 5.616], [0.924, 1.578, 5.488], [7.606, 2.42, 8.226], [9.434, 7.773, 8.133], [8.337, 8.736, 5.815], [9.905, 7.386, 9.618], [4.711, 6.505, 7.464], [4.067, 2.4, 11.692], [7.852, 10.403, 7.73], [2.71, 0.557, 12.774], [9.651, 4.77, 6.359], [9.295, 4.494, 7.932], [0.707, 6.487, 9.348], [6.132, 10.405, 5.772], [3.072, 6.178, 5.529], [8.724, 5.009, 13.078], [4.128, 8.732, 5.999], [7.008, 7.414, 7.549], [8.808, 6.131, 6.025], [6.715, 4.896, 8.314], [2.352, 7.602, 7.595], [3.962, 2.428, 18.764], [8.712, 0.802, 5.374], [3.761, 7.037, 16.826], [2.51, 1.845, 7.685], [8.78, 1.099, 10.017], [10.208, 6.986, 12.597], [10.587, 4.661, 11.302], [8.644, 0.996, 24.651], [0.239, 7.979, 18.927], [3.401, 9.78, 20.486], [1.118, 7.471, 17.092], [8.646, 3.02, 15.555], [8.613, 2.747, 22.697], [6.261, 7.174, 16.737], [6.013, 3.973, 16.378], [0.959, 7.982, 24.725], [9.213, 3.336, 18.798], [0.516, 5.383, 15.236], [9.75, 4.531, 21.056], [4.768, 4.484, 23.181], [8.647, 7.988, 24.661], [8.611, 9.736, 22.705], [9.384, 6.233, 18.842], [5.888, 2.738, 22.885], [3.398, 0.989, 24.663], [8.616, 6.246, 22.695], [4.64, 0.993, 20.994], [0.643, 6.241, 22.896], [0.45, 4.616, 19.424], [2.153, 0.942, 20.854], [7.213, 4.643, 21.009], [3.399, 7.98, 24.651], [7.357, 6.238, 24.277], [4.389, 4.388, 21.123], [10.024, 4.492, 23.182], [1.344, 2.69, 19.144], [6.639, 2.926, 19.199], [7.352, 2.742, 24.277], [3.364, 6.218, 22.703], [8.214, 6.272, 20.689], [0.687, 0.742, 19.541], [10.024, 7.987, 23.194], [3.358, 9.741, 22.706], [3.359, 2.729, 22.697], [3.397, 4.475, 24.657], [10.024, 0.99, 23.189], [0.957, 0.99, 24.719], [0.954, 4.49, 24.715], [7.355, 9.74, 24.285], [3.264, 6.043, 20.635], [4.055, 7.936, 20.977], [0.636, 2.74, 22.899], [2.108, 9.736, 24.294], [6.208, 7.985, 24.709], [0.637, 9.737, 22.911], [8.153, 2.964, 20.638], [3.139, 2.771, 20.605], [6.203, 4.489, 24.706], [6.093, 1.814, 14.348], [8.644, 4.496, 24.648], [5.794, 1.098, 19.26], [7.665, 3.295, 17.472], [9.839, 1.054, 21.009], [1.947, 4.416, 20.778], [2.107, 6.232, 24.288], [2.475, 2.869, 17.325], [9.775, 8.024, 20.903], [4.767, 0.989, 23.187], [7.208, 7.95, 20.644], [6.205, 0.995, 24.71], [8.96, 8.286, 17.294], [4.418, 5.707, 18.971], [4.775, 7.984, 23.184], [8.28, 9.665, 20.6], [5.883, 9.739, 22.9], [9.609, -0.563, 18.981], [2.108, 2.736, 24.286], [5.889, 6.234, 22.886], [1.619, 9.33, 19.596], [10.249, 8.645, 10.59], [5.052, 5.636, 17.314], [7.024, 5.305, 18.208], [4.35, -0.387, 18.728], [4.545, 4.349, 13.825], [0.922, 0.293, 14.735], [7.277, 0.989, 20.696], [1.511, 4.76, 17.632], [2.004, 6.08, 16.231], [7.042, 9.677, 15.857], [8.297, 0.679, 14.014], [0.402, 3.31, 13.515], [4.972, 2.987, 15.057], [6.995, 9.806, 18.817], [8.556, 5.604, 15.851], [0.86, 2.6, 16.091], [4.561, 9.218, 16.464], [1.442, 6.549, 19.703], [2.861, 6.306, 14.474], [9.66, 4.25, 14.562], [3.728, 1.916, 15.939], [8.046, 6.621, 17.21], [1.467, 0.64, 17.488], [3.59, 4.534, 16.468], [8.077, -0.381, 17.283], [9.528, 0.56, 16.357]]}, "run_times": ["melt and quench of 2 cells with the learned potential PET-MAD, 64 runs (170 atoms): 2,543 to 5,488 s each on 4 vCPUs (AMD EPYC, Intel Xeon).", "r²SCAN relaxation, 128 runs (170 atoms): 110 to 845 s each on 16 vCPUs (AMD EPYC, Intel Xeon).", "HSE06 single point, 4 runs (170 atoms): 463 to 545 s each on 16 vCPUs (AMD EPYC)."]}